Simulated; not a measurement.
{"formula": "ZnFeO(BO3)", "space_group": "Pmc2_1", "property": "refractive index and optical absorption", "method": {"name": "r²SCAN+U by independent particles, moved to HSE06's gap, without excitons, local fields, phonons or spin–orbit coupling", "program": "dft", "known_error": "We have no test on magnets, and in our tests on 54 other crystals with direct gaps over 1.2 eV, it missed the refractive index measured below the gap by 3% on average."}, "notes": ["In a magnet one shift for all transitions is crude, and those within an ion's own shell, which colour many such crystals, are missing.", "The onsets share the error of HSE06's gap. In our tests on 44 magnetic insulators of 3d metals, HSE06 missed the measured gap, mostly an edge of absorption, by 0.7 eV on average, and was usually too wide.", "The remaining notes are on the crystal's structure and ground state.", "In our tests on oxides, the gap in r²SCAN with a U missed measured ones by 0.5 eV on average, and was about as often too wide as too narrow.", "r²SCAN+U can choose the wrong magnetic order, or give one to a crystal that really has none."], "structure": {"cell": {"a": 3.133, "b": 9.369, "c": 9.255}, "sites": [["Zn", "2a", 0, 0.0572, 0], ["Zn", "2a", 0, 0.316, 0.484], ["Fe", "2b", 0.5, 0.1767, 0.717], ["Fe", "2b", 0.5, 0.4448, 0.2049], ["B", "2a", 0, 0.3733, 0.9355], ["B", "2b", 0.5, 0.1301, 0.2621], ["O", "2a", 0, 0.1324, 0.6008], ["O", "2a", 0, 0.2437, 0.8686], ["O", "2a", 0, 0.3841, 0.0845], ["O", "2a", 0, 0.4995, 0.8561], ["O", "2b", 0.5, 0.0036, 0.3414], ["O", "2b", 0.5, 0.1272, 0.1164], ["O", "2b", 0.5, 0.2619, 0.3333], ["O", "2b", 0.5, 0.3692, 0.6265]], "relaxed_in": "r²SCAN+U (U = 2.5 eV on Fe)", "starting_structure": "a calculated one from the Alexandria database"}, "values": {"refractive_index_at_long_wavelengths": 1.99, "electronic_permittivity": 3.97, "refractive_index_at_589_nm": 2.06, "refractive_index_at_589_nm_by_polarisation": {"along a": 2.02, "along b": 2.13, "along c": 2.04}, "birefringence_at_long_wavelengths": 0.085, "birefringence_at_589_nm": 0.106, "abbe_number": 16, "onset_of_direct_absorption_at_1_per_μm_eV": 3.23, "onset_above_band_gap_eV": 0.13, "onset_of_direct_absorption_at_10_per_μm_eV": 3.52, "direct_absorption_at_589_nm_per_μm": 0, "efficiency_of_an_ideal_solar_cell_0.5_μm_thick_by_direct_absorption_percent": 2.4}, "ground_state": {"method": "r²SCAN+U", "program": "dft", "energy_above_hull_meV_per_atom": 43, "magnetic_order": "antiferromagnetic"}, "notes_on_the_results": {"notes": ["Every transition is moved up by 1.14 eV, which makes the least direct gap 3.16 eV, as in HSE06. The band gap in HSE06 is 3.10 eV, and without phonons nothing is absorbed between the two.", "The transition across r²SCAN+U's least direct gap is forbidden or nearly so: its Kane energy 2|p|²/m is under 0.01 eV. The first transition at that point whose mean Kane energy is 1 eV or more lies 2.77 eV higher.", "Some polarisation reaches 1 per μm at 3.20 eV, and at 3.42 eV all of them do, a spread of 0.21 eV. By axis, it is first reached at 3.25 eV along a, 3.20 eV along b and 3.42 eV along c. In between, the strongest absorption falls back to 1.6 per μm, at 3.28 eV.", "Up to 10 eV, the mean ε₂, smoothed by 0.1 eV, has peaks of 2.3 at 4.8 eV and 2.8 at 6.2 eV.", "Sunlight (AM1.5G) offers 1.3 mA/cm² above the band gap of 3.10 eV, of which a film 500 nm thick on a mirror, with no reflection at its front, absorbs 0.9 by direct transitions. With only the radiative loss of a perfect absorber with that gap, a film's efficiency would be 2.4%."]}, "run_times": {"this_property": ["HSE06 single point with band energies (56 atoms, 16 k-points, bands at 2 k-points, spin-polarised): 90 s on 32 vCPUs (AMD EPYC).", "r²SCAN+U single point with independent-particle optics (56 atoms, 72 k-points, 36-point k-mesh for the optics, 393 bands, k·p interpolation between the k-points, spin-polarised): 2.8 min on 16 vCPUs (AMD EPYC).", "r²SCAN+U single point with independent-particle optics (56 atoms, 72 k-points, 1 k-point for the optics, 112 empty bands, spin-polarised): 1.7 min on 16 vCPUs (AMD EPYC).", "Together these used 2.0 vCPU-hours."]}}